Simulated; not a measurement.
{"formula": "CaIr3Si2", "space_group": "Imma", "property": "optical response and colour of a metal", "method": {"name": "r²SCAN", "program": "dft", "known_error": "In our tests on 21 metals, its reflectance near 633 nm missed the measured one by 4 percentage points in the median, but by 19 to 28 in copper, TiN and AuAl₂, and in an earlier test by 38 in VN."}, "notes": ["The spectrum is that of independent particles, without local fields or spin–orbit coupling. The free electrons' damping isn't calculated, but taken as 0.1 eV. The transitions between bands are smeared by 0.1 eV, and their lifetimes, which would smooth peaks and dips, are left out.", "A reflectance is a flat surface's at normal incidence, and the colour is that of its mirror reflection in daylight. They and ε are means over polarisations. The film is free-standing and has that mean ε, and the sunlight is AM1.5G. The sphere is far smaller than the wavelength, and a value for a range is a mean over photon energy. The dip is the lowest clear local minimum from 390 to 750 nm, and its place is only rough.", "The lowest plasmon is taken as the first energy at which ε₁ rises through zero with an ε₂ under 2, or under 5 if that zero is sharp. The strongest peak of energy loss can lie far higher. Over 8 eV ε₁ often grazes zero, so the plasmon can be many eV wide, and another zero could have counted. Its energy hasn't been tested against measurement."], "values": {"unscreened_plasma_energy_of_free_electrons_eV": 4.49, "least_unscreened_plasma_energy_over_polarisations_eV": 2.41, "polarisation_of_plasmon_and_onset": "along a", "lowest_plasmon_eV": 19.66, "interband_onset_eV": null, "reflectance_percent": {"450 nm": 45, "550 nm": 37, "633 nm": 48, "650 nm": 50}, "permittivity_at_633_nm": {"ε1": -0.47, "ε2": 11}, "dip_in_reflectance": {"wavelength_nm": 560, "reflectance_percent": 36}, "interband_ε2": {"0.5 eV": 40, "0.75 eV": 25, "1 eV": 33, "1.25 eV": 22, "1.5 eV": 17, "2 eV": 10, "3 eV": 12, "5 eV": 6.1}, "plasmonic_quality_−ε1/ε2_at_633_nm": 0.04, "colour_CIELAB": {"L*": 69, "a*": 7, "b*": -5, "C*": 9}, "sunlight_absorbed_by_an_opaque_piece_percent": 43, "daylight_through_a_10_nm_film_percent": 39, "width_of_hyperbolic_range_eV": 0.12, "absorption_of_a_small_sphere_in_water_um2_per_um3": {"400 to 700 nm": 19, "700 to 1350 nm": 5.2}, "mean_interband_ε2_from_800_to_2500_nm": 26}, "structure": {"cell": {"a": 7.082, "b": 9.726, "c": 5.598}, "sites": [["Ca", "4e", 0, 0.25, 0.7225], ["Ir", "4c", 0.25, 0.25, 0.25], ["Ir", "8f", 0.2833, 0, 0], ["Si", "8h", 0, 0.0784, 0.1973]], "relaxed_in": "r²SCAN", "starting_structure": "a calculated one, made by putting other elements into a structure from the Materials Project or the Crystallography Open Database and relaxing it with the learned potential PET-OMat"}, "ground_state": {"method": "r²SCAN", "program": "dft", "energy_above_hull_meV_per_atom": 27, "magnetic_order": "none"}, "notes_on_the_results": {"notes": ["The DFT code found the electrons' ground state again for the spectrum, with its own PAW datasets, at the structure that an earlier build had relaxed. The spectrum's ε₁ includes, at each photon energy, the part from the empty bands above those that are summed, and from the atoms' cores where their datasets allow that.", "The free electrons' plasma energy is 4.49 eV (6.9 along a, 2.6 along b and 2.4 along c). The plasmon is given for light polarised along a, where the crystal conducts best. That polarisation's ε₁ first rises through zero at 2.16 eV, but with an ε₂ of 6.5 that is too damped to count as a plasmon. The lowest zero that is sharp, or has little loss, is the plasmon at 19.66 eV.", "Up to 8 eV, the mean ε₂ of the transitions between bands has a local peak of 14 at 2.6 eV. For light polarised along a, the ε₂ of the transitions between bands is already over 1 at 0.3 eV, the lowest energy that is looked at, so no onset is given. A clear window, in which it stays under 1 just above the plasmon, is looked for only where the plasmon lies under 5 eV.", "At 633 nm, by axis, ε is −4.6 + 6.1i along a, 2.1 + 16i along b and 1.1 + 9.9i along c. Depending on the polarisation, it reflects 55% along a, 48% along b and 40% along c, a contrast of 15 points.", "Between 0.5 and 5 eV, a small sphere of it in water absorbs with its most prominent peak at 2.04 eV, where its cross-section for each volume is 22 μm² per μm³ and ε is −2.7 + 6.0i for the polarisation that absorbs most. By 5 eV that cross-section has risen further, to 41. The sphere's plasmon needs ε₁ near −3.5 and a small ε₂.", "From 0.69 eV to 0.81 eV the crystal is hyperbolic: ε₁ is negative for one polarisation and positive for another, and in both larger in size than ε₂. The loss matters least at 0.76 eV, where ε is −111 + 32i along a, 27 + 26i along b and 14 + 29i along c. Its lower end is set by the positive ε₁, and just beyond it ε is 22 + 22i along b. Its upper end is set by the positive ε₁, and just beyond it ε is 30 + 30i along b."]}, "run_times": {"this_property": ["r²SCAN single point with independent-particle optics (12 atoms, 360 k-points, 99 empty bands, k·p interpolation between the k-points): 2.2 min on 16 vCPUs (Intel Xeon)."]}}